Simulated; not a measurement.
{"defect": "a vacancy of Si", "place": "9.0 Å into the Si from interface 2, Si(001) under Si₂N₂O", "stack": "Si₂N₂O on Si(001)", "series": ["the Si vacancy in a stack of Si₂N₂O on Si(001), by its depth at interface 2, Si(001) under Si₂N₂O"], "model": "The clean cell has 244 atoms and is 11.5 × 11.5 Å in the plane. It repeats 18 Å of Si and 10 Å of amorphous Si₂N₂O, with no vacuum. In the plane the Si has r²SCAN's lattice constant (a = 5.444 Å). The film is one small, fully bonded network of about 2.9 g/cm³, which stands in for the glass. The channel's atoms with one, two and three bonds to O or N number 2, 6 and 1 at interface 1, and 2, 6 and 1 at interface 2. The cell is one of 48 networks that were annealed by switching bonds under a model of springs, with eight H atoms on chosen sorts of site. The learned potential PET-MAD relaxed the lowest, and r²SCAN chose among eight for a low energy, a clean gap, a small field in the channel and a usual density. The first choice broke bonds as it aged, and this is a later one. The cell was aged until 47 anneals and pushes with PET-MAD proposed nothing that r²SCAN put 0.01 eV lower. r²SCAN then relaxed its atoms and its period. A real interface has many local structures, and this is only one.", "method": "Plane-wave PAW DFT in our DFT code, with waves that fade out about a cutoff of 510 eV and end at 561, the one k-point (¼, ¼, ¼) and 0.01 eV of Gaussian smearing. The meta-GGA r²SCAN and the screened hybrid HSE06 each relaxed all the atoms, at a fixed lattice. The learned potential PET-MAD, which knows no charge, relaxed 64 starts near this site and proposed 30 forms. Rough neutral single points, and then the relaxed states' orbitals, suggested which charges could be stable with the Fermi level between about -0.2 and 1.4 eV on HSE06's scale below. No charge past ±4 was tried, nor past ±2 in a cell that differs from the clean one only by an O atom or an added H. r²SCAN relaxed the likeliest forms, and some that were built by rule, with the charge +4, +3, +2, +1, 0, −1, −2, −3 or −4. In each charge that it held, it also relaxed any new form among the lowest two that another learned potential found from those forms and 32 or more distortions. That search had two rounds, whose starts and forms are counted together, repeats included. The second had more and other distortions, and handed up to twice as many forms to r²SCAN. HSE06 relaxed the lowest of them and further starts, with the charge +2, +1, 0, −1, −2 or −3. Each charge's lowest state was then solved again, in every functional, with a free spin and a search for lower electronic states. A charge counts only if it stays at the defect. Its periodic images are removed by this study's own solution of Komsa and Pasquarello's model, with a Gaussian charge and a fitted dipole between layers of calculated permittivity, lined up at the far atoms. As a check, HSE06 relaxed each state again in a cell of twice the area, without that search. A layer's band edges are calculated apart, in the same functional on a k-mesh, and lined up by the potential at its inner atoms. They are the bulk material's, and lack a thin layer's confinement, though a monolayer's are those of the lone sheet. A crystal's have r²SCAN's shift from spin–orbit coupling, which nothing else has, and a glass's lie in the tails of its bands. No energy has vibrations or temperature.", "known_errors": "Against 10 measured levels of dangling bonds at Si and SiC under SiO₂, HSE06 was 0.58 eV off on average (28% of the gap). That failed our check, as it did no better between like cases than predicting no change. On Si its +1/0 levels were on average 0.31 eV too low (28%), and its 0/−1 levels 0.13 eV too high (12%). On SiC those of a C adatom over a second-layer C, which may not be the measured centre, were 2.01 eV too high (62%). Against 46 measured levels of main-group defects in bulk crystals, placed in the middle of such stacks' channels, HSE06 gave a value for 43, and was 0.13 eV off on average (7% of the gap). That missed our marks, but beat predicting no change between like cases. Against 24 measured levels of transition metals placed likewise, HSE06 was 0.18 eV off on average (13% of the gap). That passed our check. Against 9 measured levels in insulators, which are less surely assigned, HSE06 gave a value for 7, and was 0.54 eV off on average (8% of the insulator's calculated gap), mostly too low. That missed our marks, but beat predicting no change between like cases. Against 36 measured valence offsets at insulators, HSE06 was 0.73 eV off on average (36% of their size), mostly too low. That missed our marks, but beat predicting no change between like cases. HSE06's isotropic hyperfine couplings were a median of 22% from 9 measured ones. That missed our marks, but beat predicting no change between like cases. A 4×4 k-mesh moved r²SCAN's formation energies of seven defects by up to 0.03 eV (about 1%) in a stack on Si that is 12 Å wide, and a Si vacancy's by 0.18 eV (about 5%) in one of 11 Å. The search for forms had one round unless the method says two, and it can miss a lower one, above all in a glass. After one round, a harder search put some charge over 0.1 eV lower in r²SCAN in 18 of 70 random defects, by 0.55 eV on average (19% of those formation energies) and up to 1.3. After two, a third round did so in 8 of 50 others, by 0.47 eV on average (23% of those formation energies) and up to 1.0. A state with fewer than two unpaired electrons had our DFT code's light search for lower electronic states, and its standard one lowered none of 180 such states. In 139 defects, VASP's r²SCAN levels on the same structures differed by 0.02 eV on average (0.8% of the first layer's HSE06 gap).", "notes": ["In r²SCAN charge +1 lies 0.12 eV lower, by its relaxation alone, once the defect has moved to a site nearby, which isn't counted here.", "In HSE06's charge −1 and −2 a neighbouring Si has moved into the vacant site and left its own, which makes another defect. So a level between such a charge and another joins two different defects.", "HSE06's charge 0 has opposed spins, and is a broken-symmetry state.", "At a level outside the gap of Si, one of the two charges would in time give its carrier to those bands. It stays at the defect here, since this thin cell's gap is wider or its own atoms hold it."], "conventions": "Edges, levels and orbitals count from each functional's own valence edge of Si, where that layer comes nearest to the defect. A formation energy has the Fermi level there, and exchanges atoms with Si. A solid element has its r²SCAN structure, a dense k-mesh, and no spin unless it's Cr, Mn, Fe, Co or Ni. Atoms keep their numbers in the clean stack. The near atoms' places count from the defect's centre, with z across the layers. Each is at its periodic image nearest that, so a bond may cross the cell's edge. An IAO charge is an atom's charge in our DFT code's intrinsic atomic orbitals. A distortion includes any shift of whole layers against each other, which so small a cell can exaggerate.", "the_site_in_the_clean_stack_in_HSE06": {"atoms": [{"atom": "Si61", "bonds_angstrom": ["Si 2.340", "Si 2.346", "Si 2.359", "Si 2.362"], "bond_angles_degrees": [107.0, 108.8, 109.2, 110.0, 110.1, 111.7], "iao_charge": 0.0}], "distances_between_its_neighbours_angstrom": [3.78, 3.81, 3.84, 3.85, 3.86, 3.91]}, "band_edges_eV": {"HSE06": {"Si": {"valence": 0.0, "conduction": 1.13}, "amorphous Si₂N₂O": {"valence": -1.81, "conduction": 3.2}}, "HISS": {"Si": {"valence": 0.0, "conduction": 1.41}, "amorphous Si₂N₂O": {"valence": -2.11, "conduction": 3.77}}, "TASK": {"Si": {"valence": 0.0, "conduction": 1.0}, "amorphous Si₂N₂O": {"valence": -1.68, "conduction": 3.62}}, "r²SCAN": {"Si": {"valence": 0.0, "conduction": 0.76}, "amorphous Si₂N₂O": {"valence": -1.45, "conduction": 2.62}}, "G₀W₀ from HSE06, in the bulk crystal, on HSE06's scale, with no like correction to the defect's levels": {"known_error": "G₀W₀'s edges aren't shown to be better than the hybrids'. It has no vertex terms or vibrations, its gap of Si is 1.41 eV, or 26% over the 1.12 measured at room temperature, and a start from r²SCAN made seven crystals' gaps 6 to 15% narrower.", "Si": {"valence": -0.55, "conduction": 0.86}}}, "lowest held charges as the Fermi level rises through the gap of Si": {"HSE06": ["+1", "0", "−1", "−2"], "HISS": ["+2", "+1", "0", "−1", "−2"], "TASK": ["0", "−1", "−2"], "r²SCAN": ["0", "−1", "−2"]}, "charge_transition_levels": [{"charges": "+2/+1", "eV": {"HSE06": -0.04, "HISS": 0.07, "TASK": -0.32, "r²SCAN": -0.21}, "against Si": {"under the valence edge": ["HSE06", "TASK", "r²SCAN"], "in the gap": ["HISS"]}, "in_HSE06": {"both_charges_can_be_the_lowest": true, "mass_weighted_distortion_angstrom_root_u": 1.9, "from the edges of Si, eV": {"over_valence": -0.04, "under_conduction": 1.17}, "from the edges of amorphous Si₂N₂O, eV": {"over_valence": 1.77, "under_conduction": 3.24}, "at the fixed atoms of charge +2": {"vertical_level_eV": 0.07, "relaxation_energy_eV": 0.11}, "at the fixed atoms of charge +1": {"vertical_level_eV": -0.18, "relaxation_energy_eV": 0.13}, "eV in a cell of twice the area": -0.02}}, {"charges": "+1/0", "eV": {"HSE06": 0.1, "HISS": 0.24, "TASK": -0.14, "r²SCAN": -0.02}, "against Si": {"in the gap": ["HSE06", "HISS"], "under the valence edge": ["TASK", "r²SCAN"]}, "in_HSE06": {"both_charges_can_be_the_lowest": true, "mass_weighted_distortion_angstrom_root_u": 4.7, "from the edges of Si, eV": {"over_valence": 0.1, "under_conduction": 1.02}, "from the edges of amorphous Si₂N₂O, eV": {"over_valence": 1.91, "under_conduction": 3.09}, "at the fixed atoms of charge +1": {"vertical_level_eV": 0.4, "relaxation_energy_eV": 0.3}, "at the fixed atoms of charge 0": {"vertical_level_eV": -0.02, "relaxation_energy_eV": 0.12}, "eV in a cell of twice the area": 0.11}}, {"charges": "0/−1", "eV": {"HSE06": 0.63, "HISS": 1.0, "TASK": 0.39, "r²SCAN": 0.42}, "against Si": {"in the gap": ["HSE06", "HISS", "TASK", "r²SCAN"]}, "in_HSE06": {"both_charges_can_be_the_lowest": true, "mass_weighted_distortion_angstrom_root_u": 7.8, "note": "The two charges differ in their bonds, so the distortion and any relaxation energy include that rebonding, which may have a barrier.", "from the edges of Si, eV": {"over_valence": 0.63, "under_conduction": 0.5}, "from the edges of amorphous Si₂N₂O, eV": {"over_valence": 2.44, "under_conduction": 2.57}, "at the fixed atoms of charge 0": {"vertical_level_eV": 0.99, "relaxation_energy_eV": 0.36}, "at the fixed atoms of charge −1": {"vertical_level_eV": 0.41, "relaxation_energy_eV": 0.22}, "eV in a cell of twice the area": 0.72}}, {"charges": "−1/−2", "eV": {"HSE06": 0.93, "HISS": 1.29, "TASK": 0.78, "r²SCAN": 0.71}, "against Si": {"in the gap": ["HSE06", "HISS", "TASK", "r²SCAN"]}, "in_HSE06": {"both_charges_can_be_the_lowest": true, "note": "The two charges differ in their bonds, so the distortion and any relaxation energy include that rebonding, which may have a barrier.", "from the edges of Si, eV": {"over_valence": 0.93, "under_conduction": 0.19}, "from the edges of amorphous Si₂N₂O, eV": {"over_valence": 2.74, "under_conduction": 2.27}, "at the fixed atoms of charge −1": {"vertical_level_eV": 1.22, "relaxation_energy_eV": 0.29}, "at the fixed atoms of charge −2": {"vertical_level_eV": 0.7, "relaxation_energy_eV": 0.23}, "eV in a cell of twice the area": 0.84}}], "U = E(q+1) + E(q−1) − 2E(q), in eV, by q": {"+1": {"HSE06": 0.14, "HISS": 0.18, "TASK": 0.18, "r²SCAN": 0.19}, "0": {"HSE06": 0.52, "HISS": 0.76, "TASK": 0.53, "r²SCAN": 0.44}, "−1": {"HSE06": 0.3, "HISS": 0.29, "TASK": 0.39, "r²SCAN": 0.29}, "−2": {"r²SCAN": 0.68}}, "charge_states": [{"charge": "+2", "formation_energy_eV": {"HSE06": 4.03, "HISS": 4.17, "r²SCAN": 4.13}, "in_HSE06": {"net_spin_moment_mu_B": 0, "atoms": [{"atom": "Si68", "bonds_angstrom": {"Si76": 2.35, "Si77": 2.373, "Si58": 2.387}, "bond_angles_degrees": [108.1, 109.1, 111.1], "iao_charge": 0.02, "iao_charge_in_the_clean_stack": 0.0}, {"atom": "Si49", "bonds_angstrom": {"Si40": 2.355, "Si37": 2.363, "Si57": 2.369}, "bond_angles_degrees": [107.7, 108.3, 109.9], "iao_charge": 0.0, "iao_charge_in_the_clean_stack": 0.0}, {"atom": "Si69", "bonds_angstrom": {"Si78": 2.337, "Si73": 2.348, "Si59": 2.358}, "bond_angles_degrees": [113.2, 114.1, 115.5], "iao_charge": 0.11, "iao_charge_in_the_clean_stack": 0.0}, {"atom": "Si51", "bonds_angstrom": {"Si42": 2.338, "Si63": 2.341, "Si41": 2.342}, "bond_angles_degrees": [114.4, 114.7, 115.0], "iao_charge": 0.11, "iao_charge_in_the_clean_stack": 0.0}], "distances_across_the_defect_angstrom": {"Si68–Si49": 3.64, "Si68–Si69": 3.89, "Si49–Si51": 3.95, "Si49–Si69": 3.96, "Si68–Si51": 4.0, "Si69–Si51": 4.27}, "largest_move_of_a_host_atom_angstrom": {"within 5 Å": 0.21, "beyond": 0.06}, "localised_orbitals": [{"eV": 0.08, "spin": "both", "filling": 0.0, "share_on_the_near_atoms": 0.64, "largest_shares": {"Si51": 0.18, "Si69": 0.12, "Si49": 0.08, "Si68": 0.07}}, {"eV": 0.26, "spin": "both", "filling": 0.0, "share_on_the_near_atoms": 0.68, "largest_shares": {"Si69": 0.19, "Si51": 0.11, "Si68": 0.09, "Si49": 0.09}}, {"eV": 0.47, "spin": "both", "filling": 0.0, "share_on_the_near_atoms": 0.7, "largest_shares": {"Si68": 0.18, "Si49": 0.16, "Si51": 0.09, "Si69": 0.07}}], "included_correction_for_periodic_images_eV": 0.25, "near_atoms_angstrom": {"Si49": [-1.87, -0.08, -1.28], "Si68": [-0.07, -1.86, 1.34], "Si69": [-0.06, 2.03, 1.55], "Si51": [2.08, -0.05, -1.5], "Si37": [-1.86, 1.83, -2.67], "Si77": [1.85, -1.83, 2.74], "Si59": [-0.03, 3.8, -0.01], "Si76": [-1.97, -1.81, 2.72], "Si40": [-1.88, -1.97, -2.67], "Si63": [3.82, -0.02, 0.06], "Si58": [-0.03, -3.83, -0.01], "Si57": [-3.84, -0.03, 0.04], "Si42": [1.87, 1.93, -2.74], "Si78": [1.9, 1.83, 2.8], "Si41": [1.9, -2.01, -2.76], "Si73": [-2.01, 1.86, 2.85], "Si47": [-1.92, 3.8, -1.38]}}, "change of HSE06's formation energy in a cell of twice the area, eV": -0.01}, {"charge": "+1", "formation_energy_eV": {"HSE06": 3.99, "HISS": 4.23, "r²SCAN": 3.91}, "in_HSE06": {"net_spin_moment_mu_B": 1, "atoms": [{"atom": "Si68", "bonds_angstrom": {"Si76": 2.35, "Si77": 2.367, "Si58": 2.396}, "bond_angles_degrees": [108.5, 108.9, 110.8], "iao_charge": 0.05, "iao_charge_in_the_clean_stack": 0.0}, {"atom": "Si49", "bonds_angstrom": {"Si57": 2.359, "Si37": 2.363, "Si40": 2.375}, "bond_angles_degrees": [106.3, 108.9, 108.9], "iao_charge": 0.02, "iao_charge_in_the_clean_stack": 0.0}, {"atom": "Si69", "bonds_angstrom": {"Si73": 2.352, "Si78": 2.371, "Si59": 2.383}, "bond_angles_degrees": [108.1, 109.0, 112.3], "iao_charge": 0.0, "iao_charge_in_the_clean_stack": 0.0}, {"atom": "Si51", "bonds_angstrom": {"Si41": 2.341, "Si63": 2.348, "Si42": 2.353}, "bond_angles_degrees": [110.2, 111.5, 112.2], "iao_charge": -0.04, "iao_charge_in_the_clean_stack": 0.0}], "distances_across_the_defect_angstrom": {"Si68–Si49": 3.64, "Si49–Si69": 3.69, "Si68–Si69": 3.7, "Si49–Si51": 3.82, "Si68–Si51": 3.85, "Si69–Si51": 4.03}, "largest_move_of_a_host_atom_angstrom": {"within 5 Å": 0.13, "beyond": 0.06}, "hirshfeld_spins": {"Si51": 0.38, "Si69": 0.21}, "hyperfine_couplings_MHz": [{"atom": "Si51", "isotope": "Si-29", "isotropic": -246.4, "principal_values": [-341.9, -199.6, -197.8]}, {"atom": "Si69", "isotope": "Si-29", "isotropic": -146.9, "principal_values": [-198.4, -122.2, -120.1]}, {"atom": "Si36", "isotope": "Si-29", "isotropic": -28.9, "principal_values": [-36.7, -25.3, -24.5]}, {"atom": "Si49", "isotope": "Si-29", "isotropic": -24.9, "principal_values": [-31.8, -29.6, -13.2]}], "localised_orbitals": [{"eV": -0.18, "spin": "up", "filling": 1.0, "share_on_the_near_atoms": 0.57, "largest_shares": {"Si51": 0.21, "Si69": 0.12, "Si49": 0.04, "Si41": 0.03}}, {"eV": 0.41, "spin": "up", "filling": 0.0, "share_on_the_near_atoms": 0.69, "largest_shares": {"Si69": 0.16, "Si68": 0.13, "Si49": 0.12, "Si51": 0.06}}, {"eV": 0.43, "spin": "down", "filling": 0.0, "share_on_the_near_atoms": 0.66, "largest_shares": {"Si68": 0.18, "Si49": 0.16, "Si69": 0.07, "Si51": 0.05}}, {"eV": 0.63, "spin": "up", "filling": 0.0, "share_on_the_near_atoms": 0.69, "largest_shares": {"Si68": 0.21, "Si49": 0.2, "Si77": 0.04, "Si37": 0.04}}], "included_correction_for_periodic_images_eV": 0.06, "near_atoms_angstrom": {"Si49": [-1.86, -0.03, -1.23], "Si68": [-0.05, -1.85, 1.35], "Si69": [-0.13, 1.85, 1.43], "Si51": [1.96, -0.08, -1.42], "Si37": [-1.85, 1.85, -2.67], "Si59": [-0.04, 3.76, 0.01], "Si40": [-1.85, -1.94, -2.64], "Si78": [1.84, 1.82, 2.75], "Si77": [1.86, -1.84, 2.74], "Si76": [-1.96, -1.8, 2.72], "Si63": [3.81, -0.03, 0.03], "Si42": [1.89, 1.88, -2.72], "Si58": [-0.02, -3.83, 0.0], "Si57": [-3.84, -0.02, 0.04], "Si41": [1.94, -2.0, -2.76], "Si73": [-2.01, 1.88, 2.85], "Si47": [-1.92, 3.81, -1.38]}}, "change of HSE06's formation energy in a cell of twice the area, eV": 0.01}, {"charge": "0", "formation_energy_eV": {"HSE06": 4.09, "HISS": 4.48, "r²SCAN": 3.9}, "in_HSE06": {"net_spin_moment_mu_B": 0, "atoms": [{"atom": "Si68", "bonds_angstrom": {"Si76": 2.381, "Si58": 2.413, "Si77": 2.504}, "bond_angles_degrees": [97.8, 98.4, 106.7], "iao_charge": 0.0, "iao_charge_in_the_clean_stack": 0.0}, {"atom": "Si49", "bonds_angstrom": {"Si40": 2.383, "Si57": 2.389, "Si37": 2.483}, "bond_angles_degrees": [98.4, 98.5, 106.3], "iao_charge": 0.0, "iao_charge_in_the_clean_stack": 0.0}, {"atom": "Si69", "bonds_angstrom": {"Si78": 2.335, "Si59": 2.356, "Si73": 2.359}, "bond_angles_degrees": [110.3, 110.6, 112.4], "iao_charge": -0.05, "iao_charge_in_the_clean_stack": 0.0}, {"atom": "Si51", "bonds_angstrom": {"Si42": 2.334, "Si63": 2.337, "Si41": 2.352}, "bond_angles_degrees": [111.1, 112.0, 112.4], "iao_charge": -0.05, "iao_charge_in_the_clean_stack": 0.0}], "distances_across_the_defect_angstrom": {"Si68–Si49": 2.77, "Si68–Si69": 3.61, "Si49–Si69": 3.7, "Si49–Si51": 3.7, "Si68–Si51": 3.71, "Si69–Si51": 4.08}, "largest_move_of_a_host_atom_angstrom": {"within 5 Å": 0.52, "beyond": 0.21}, "hirshfeld_spins": {"Si51": 0.46, "Si69": -0.45}, "localised_orbitals": [{"eV": -0.05, "spin": "up", "filling": 1.0, "share_on_the_near_atoms": 0.57, "largest_shares": {"Si51": 0.26, "Si49": 0.05, "Si54": 0.04}}, {"eV": -0.01, "spin": "down", "filling": 1.0, "share_on_the_near_atoms": 0.56, "largest_shares": {"Si69": 0.26, "Si68": 0.05, "Si66": 0.04, "Si59": 0.04}}, {"eV": 1.03, "spin": "down", "filling": 0.0, "share_on_the_near_atoms": 0.66, "largest_shares": {"Si51": 0.28, "Si68": 0.07, "Si49": 0.06}}, {"eV": 1.06, "spin": "up", "filling": 0.0, "share_on_the_near_atoms": 0.66, "largest_shares": {"Si69": 0.3, "Si49": 0.06, "Si68": 0.06}}, {"eV": 1.3, "spin": "up", "filling": 0.0, "share_on_the_near_atoms": 0.65, "largest_shares": {"Si68": 0.17, "Si49": 0.15, "Si69": 0.07, "Si77": 0.06}}], "included_correction_for_periodic_images_eV": 0.0, "near_atoms_angstrom": {"Si68": [-0.28, -1.62, 1.02], "Si49": [-1.65, -0.29, -0.99], "Si69": [-0.05, 1.95, 1.47], "Si51": [2.02, -0.04, -1.43], "Si37": [-1.76, 1.68, -2.5], "Si77": [1.69, -1.75, 2.56], "Si76": [-1.99, -1.81, 2.67], "Si58": [-0.06, -3.79, -0.01], "Si40": [-1.87, -2.01, -2.63], "Si57": [-3.8, -0.07, 0.03], "Si59": [-0.02, 3.82, 0.03], "Si42": [1.94, 1.9, -2.73], "Si63": [3.85, -0.01, 0.02], "Si78": [1.88, 1.9, 2.79], "Si41": [1.94, -1.98, -2.74], "Si73": [-1.97, 1.9, 2.83], "Si47": [-1.89, 3.73, -1.36]}}, "change of HSE06's formation energy in a cell of twice the area, eV": 0.01, "higher_forms_without_the_electronic_search": {"HSE06": [{"eV_higher": 0.01, "net_spin_moment_mu_B": 2}], "r²SCAN": [{"eV_higher": 0.0, "net_spin_moment_mu_B": 2}, {"eV_higher": 0.19, "net_spin_moment_mu_B": 0}, {"eV_higher": 0.26, "net_spin_moment_mu_B": 0}, {"eV_higher": 1.18, "net_spin_moment_mu_B": 0, "new_bonds_angstrom": {"Si67–Si68": 2.4, "Si68–Si82": 2.38, "Si69–Si76": 2.46, "Si76–Si77": 2.43}, "broken_bonds_angstrom": {"Si67–Si76": 3.92, "Si68–Si77": 3.67, "Si76–Si82": 3.73}}]}}, {"charge": "−1", "formation_energy_eV": {"HSE06": 4.72, "HISS": 5.48, "r²SCAN": 4.31}, "in_HSE06": {"net_spin_moment_mu_B": 1, "atoms": [{"atom": "Si68", "bonds_angstrom": {"Si69": 2.412, "Si49": 2.524, "Si51": 2.6}, "bond_angles_degrees": [88.2, 95.8, 95.8], "iao_charge": 0.05, "iao_charge_in_the_clean_stack": 0.0}, {"atom": "Si49", "bonds_angstrom": {"Si57": 2.359, "Si40": 2.37, "Si37": 2.413, "Si68": 2.524}, "bond_angles_degrees": [101.3, 102.3, 107.2, 107.8, 112.4, 124.6], "iao_charge": -0.04, "iao_charge_in_the_clean_stack": 0.0}, {"atom": "Si69", "bonds_angstrom": {"Si78": 2.348, "Si73": 2.362, "Si59": 2.398, "Si68": 2.412}, "bond_angles_degrees": [105.4, 105.7, 106.0, 106.5, 109.8, 123.1], "iao_charge": -0.01, "iao_charge_in_the_clean_stack": 0.0}, {"atom": "Si51", "bonds_angstrom": {"Si63": 2.353, "Si41": 2.385, "Si42": 2.424, "Si68": 2.6}, "bond_angles_degrees": [102.3, 102.6, 105.7, 108.2, 112.6, 124.3], "iao_charge": -0.07, "iao_charge_in_the_clean_stack": 0.0}, {"atom": "Si58", "bonds_angstrom": {"Si48": 2.335, "Si46": 2.338, "Si66": 2.34}, "bond_angles_degrees": [110.7, 111.6, 113.1], "iao_charge": -0.04, "iao_charge_in_the_clean_stack": 0.0}, {"atom": "Si76", "bonds_angstrom": {"Si67": 2.358, "Si82": 2.407, "Si85": 2.416}, "bond_angles_degrees": [97.1, 99.2, 110.3], "iao_charge": -0.09, "iao_charge_in_the_clean_stack": 0.0}, {"atom": "Si77", "bonds_angstrom": {"Si72": 2.36, "Si84": 2.422, "Si87": 2.425}, "bond_angles_degrees": [98.7, 101.2, 109.1], "iao_charge": -0.09, "iao_charge_in_the_clean_stack": 0.0}], "distances_across_the_defect_angstrom": {"Si68–Si69": 2.41, "Si68–Si49": 2.52, "Si68–Si51": 2.6, "Si49–Si51": 3.57, "Si49–Si69": 3.66, "Si69–Si51": 3.72}, "new_bonds_angstrom": {"Si49–Si68": 2.52, "Si51–Si68": 2.6, "Si68–Si69": 2.41}, "broken_bonds_angstrom": {"Si58–Si68": 3.56, "Si68–Si76": 2.71, "Si68–Si77": 2.77}, "largest_move_of_a_host_atom_angstrom": {"within 5 Å": 1.51, "beyond": 0.27}, "hirshfeld_spins": {"Si58": 0.47}, "hyperfine_couplings_MHz": [{"atom": "Si58", "isotope": "Si-29", "isotropic": -259.0, "principal_values": [-378.2, -199.8, -199.0]}, {"atom": "Si59", "isotope": "Si-29", "isotropic": -33.9, "principal_values": [-42.1, -29.8, -29.6]}, {"atom": "Si69", "isotope": "Si-29", "isotropic": -24.6, "principal_values": [-27.9, -23.9, -22.0]}, {"atom": "Si68", "isotope": "Si-29", "isotropic": -23.1, "principal_values": [-24.5, -23.2, -21.6]}], "localised_orbitals": [{"eV": 0.43, "spin": "up", "filling": 1.0, "share_on_the_near_atoms": 0.56, "largest_shares": {"Si77": 0.13, "Si76": 0.12, "Si51": 0.08, "Si49": 0.07}}, {"eV": 0.44, "spin": "down", "filling": 1.0, "share_on_the_near_atoms": 0.56, "largest_shares": {"Si76": 0.13, "Si77": 0.13, "Si51": 0.09, "Si49": 0.07}}, {"eV": 1.25, "spin": "down", "filling": 0.0, "share_on_the_near_atoms": 0.53, "largest_shares": {"Si58": 0.32}}, {"eV": 1.56, "spin": "up", "filling": 0.0, "share_on_the_near_atoms": 0.49, "largest_shares": {"Si68": 0.12, "Si77": 0.07, "Si51": 0.06, "Si49": 0.05}}, {"eV": 1.57, "spin": "down", "filling": 0.0, "share_on_the_near_atoms": 0.46, "largest_shares": {"Si68": 0.11, "Si77": 0.06, "Si51": 0.05, "Si49": 0.05}}], "included_correction_for_periodic_images_eV": 0.06, "near_atoms_angstrom": {"Si68": [-0.05, -0.55, 0.69], "Si51": [1.77, -0.18, -1.13], "Si49": [-1.8, -0.19, -1.09], "Si69": [-0.05, 1.72, 1.5], "Si76": [-1.8, -1.64, 2.46], "Si77": [1.72, -1.69, 2.49], "Si37": [-1.86, 1.71, -2.57], "Si59": [-0.03, 3.63, 0.06], "Si42": [1.85, 1.75, -2.6], "Si40": [-1.91, -1.99, -2.63], "Si63": [3.81, -0.04, 0.02], "Si41": [1.9, -2.0, -2.67], "Si57": [-3.88, -0.04, 0.0], "Si78": [1.88, 1.9, 2.83], "Si73": [-1.97, 1.93, 2.86], "Si58": [-0.01, -4.04, -0.04], "Si47": [-1.9, 3.72, -1.35], "Si72": [3.82, -1.9, 1.43], "Si67": [-3.88, -1.92, 1.39], "Si48": [1.93, -3.92, -1.33], "Si46": [-1.96, -3.94, -1.33], "Si87": [1.87, 0.0, 4.22], "Si85": [-1.98, -0.01, 4.23], "Si82": [-1.87, -3.65, 3.78], "Si84": [1.78, -3.72, 3.81], "Si66": [-0.02, 5.62, 1.33]}}, "change of HSE06's formation energy in a cell of twice the area, eV": 0.1, "higher_forms_without_the_electronic_search": {"HSE06": [{"eV_higher": 0.13, "net_spin_moment_mu_B": 1}], "r²SCAN": [{"eV_higher": 0.11, "net_spin_moment_mu_B": 1, "new_bonds_angstrom": {"Si49–Si51": 2.42, "Si49–Si68": 2.49, "Si49–Si69": 2.56}, "broken_bonds_angstrom": {"Si37–Si49": 2.81, "Si40–Si49": 2.82, "Si49–Si57": 3.54}}, {"eV_higher": 0.14, "net_spin_moment_mu_B": 1, "broken_bonds_angstrom": {"Si58–Si68": 2.75}}]}}, {"charge": "−2", "formation_energy_eV": {"HSE06": 5.65, "HISS": 6.77, "r²SCAN": 5.02}, "in_HSE06": {"net_spin_moment_mu_B": 0, "atoms": [{"atom": "Si68", "bonds_angstrom": {"Si69": 2.478, "Si49": 2.563, "Si76": 2.624}, "bond_angles_degrees": [91.7, 94.8, 98.7], "iao_charge": 0.09, "iao_charge_in_the_clean_stack": 0.0}, {"atom": "Si49", "bonds_angstrom": {"Si57": 2.361, "Si40": 2.371, "Si37": 2.422, "Si68": 2.563}, "bond_angles_degrees": [100.8, 101.4, 106.9, 107.6, 111.5, 127.0], "iao_charge": -0.06, "iao_charge_in_the_clean_stack": 0.0}, {"atom": "Si69", "bonds_angstrom": {"Si78": 2.353, "Si73": 2.368, "Si59": 2.42, "Si68": 2.478}, "bond_angles_degrees": [103.9, 104.7, 105.1, 105.7, 108.1, 128.3], "iao_charge": -0.06, "iao_charge_in_the_clean_stack": 0.0}, {"atom": "Si51", "bonds_angstrom": {"Si63": 2.353, "Si41": 2.385, "Si42": 2.429}, "bond_angles_degrees": [101.5, 102.6, 108.2], "iao_charge": -0.09, "iao_charge_in_the_clean_stack": 0.0}, {"atom": "Si58", "bonds_angstrom": {"Si46": 2.358, "Si48": 2.358, "Si66": 2.388}, "bond_angles_degrees": [101.4, 102.1, 105.8], "iao_charge": -0.24, "iao_charge_in_the_clean_stack": 0.0}], "distances_across_the_defect_angstrom": {"Si68–Si69": 2.48, "Si68–Si49": 2.56, "Si68–Si51": 2.65, "Si49–Si51": 3.53, "Si49–Si69": 3.62, "Si69–Si51": 3.68}, "new_bonds_angstrom": {"Si49–Si68": 2.56, "Si68–Si69": 2.48}, "broken_bonds_angstrom": {"Si58–Si68": 3.1}, "largest_move_of_a_host_atom_angstrom": {"within 5 Å": 1.35, "beyond": 0.28}, "localised_orbitals": [{"eV": 0.67, "spin": "both", "filling": 1.0, "share_on_the_near_atoms": 0.58, "largest_shares": {"Si76": 0.11, "Si51": 0.1, "Si58": 0.1, "Si68": 0.06}}, {"eV": 0.73, "spin": "both", "filling": 1.0, "share_on_the_near_atoms": 0.55, "largest_shares": {"Si58": 0.17, "Si77": 0.09, "Si49": 0.06, "Si68": 0.05}}], "included_correction_for_periodic_images_eV": 0.27, "near_atoms_angstrom": {"Si68": [-0.04, -0.69, 0.76], "Si49": [-1.78, -0.23, -1.07], "Si51": [1.76, -0.21, -1.12], "Si69": [-0.04, 1.68, 1.47], "Si77": [1.71, -1.66, 2.51], "Si76": [-1.78, -1.63, 2.48], "Si37": [-1.85, 1.69, -2.55], "Si42": [1.85, 1.73, -2.58], "Si59": [-0.03, 3.66, 0.08], "Si58": [-0.02, -3.73, 0.1], "Si63": [3.81, -0.04, 0.02], "Si40": [-1.91, -2.02, -2.62], "Si41": [1.91, -2.03, -2.66], "Si57": [-3.87, -0.05, 0.0], "Si78": [1.87, 1.91, 2.82], "Si73": [-1.95, 1.93, 2.85], "Si47": [-1.89, 3.71, -1.34], "Si48": [1.86, -3.94, -1.3], "Si46": [-1.9, -3.96, -1.3], "Si66": [-0.02, 5.73, 1.25]}}, "change of HSE06's formation energy in a cell of twice the area, eV": 0.01, "higher_forms_without_the_electronic_search": {"HSE06": [{"eV_higher": 0.17, "net_spin_moment_mu_B": 0, "new_bonds_angstrom": {"Si49–Si51": 2.47, "Si49–Si68": 2.54, "Si49–Si69": 2.6}, "broken_bonds_angstrom": {"Si40–Si49": 2.7, "Si49–Si57": 3.14}}], "r²SCAN": [{"eV_higher": 0.18, "net_spin_moment_mu_B": 0, "new_bonds_angstrom": {"Si49–Si51": 2.52, "Si49–Si68": 2.55, "Si49–Si69": 2.63}, "broken_bonds_angstrom": {"Si40–Si49": 2.68, "Si49–Si57": 3.06}}, {"eV_higher": 0.35, "net_spin_moment_mu_B": 0, "new_bonds_angstrom": {"Si49–Si69": 2.59, "Si51–Si69": 2.62, "Si68–Si69": 2.55}, "broken_bonds_angstrom": {"Si59–Si69": 2.85, "Si69–Si73": 2.81}}, {"eV_higher": 0.43, "net_spin_moment_mu_B": 0, "new_bonds_angstrom": {"Si51–Si68": 2.57}, "broken_bonds_angstrom": {"Si41–Si51": 2.72, "Si51–Si63": 2.72}}, {"eV_higher": 1.09, "net_spin_moment_mu_B": 0, "new_bonds_angstrom": {"Si49–Si68": 2.37, "Si51–Si68": 2.39, "Si59–Si68": 2.55, "Si68–Si69": 2.32, "Si69–Si76": 2.59, "Si69–Si77": 2.61}, "broken_bonds_angstrom": {"Si58–Si68": 4.79, "Si59–Si69": 3.95, "Si68–Si76": 4.19, "Si68–Si77": 4.21}}, {"eV_higher": 1.22, "net_spin_moment_mu_B": 0, "new_bonds_angstrom": {"Si49–Si68": 2.37, "Si51–Si68": 2.39, "Si68–Si69": 2.32, "Si69–Si76": 2.52, "Si69–Si77": 2.53}, "broken_bonds_angstrom": {"Si59–Si69": 4.34, "Si68–Si76": 3.54, "Si68–Si77": 3.55}}]}}], "HSE06's levels beyond that range, without the electronic search, eV": {"−2/−3": 1.72}, "charges_tried_and_not_held": {"r²SCAN": {"+4": "a hole lay in the stack's own filled states, wholly or in part", "+3": "a hole lay in the stack's own filled states, wholly or in part"}}, "agreement_of_the_functionals": {"formation_energies_of_one_sign": "5 of 5"}, "run_times": ["r²SCAN relaxation in our DFT code, 41 runs (243 to 244 atoms): 43 to 871 s each on 16 vCPUs (AMD EPYC, AMD EPYC 9755, Intel Xeon).", "search of the defect's forms with the learned potential PET-MAD, 2 runs (243 atoms): 449 to 531 s each on 16 vCPUs (Intel Xeon).", "r²SCAN single point with a search for lower states in our DFT code, 7 runs (243 to 244 atoms): 87 to 708 s each on 16 vCPUs (AMD EPYC, Intel Xeon).", "r²SCAN rough single points on the proposed forms in our DFT code, 4 runs (243 atoms): 75 to 120 s each on 16 vCPUs (AMD EPYC, AMD EPYC 9755, Intel Xeon).", "relaxations with a learned potential, and not DFT, 12 runs (243 atoms): 4 to 12 s each on one shared H100.", "r²SCAN relaxation in our DFT code, 35 runs (243 atoms): 11 to 28 s each on one H100.", "HSE06 relaxation in our DFT code (244 atoms): 251 s on 16 vCPUs (AMD EPYC).", "HSE06 single point with a search for lower states in our DFT code (244 atoms): 364 s on 32 vCPUs (AMD EPYC).", "HSE06 relaxation in our DFT code, 15 runs (243 to 487 atoms): 16 to 85 s each on one H100.", "HSE06 single point with a search for lower states in our DFT code, 13 runs (243 atoms): 30 to 123 s each on one H100.", "HISS single point with a search for lower states in our DFT code, 5 runs (243 atoms): 50 to 70 s each on one H100.", "HISS single point with a search for lower states in our DFT code (244 atoms): 365 s on 32 vCPUs (AMD EPYC).", "TASK single point with a search for lower states in our DFT code, 5 runs (243 atoms): 11 to 18 s each on one H100.", "TASK single point with a search for lower states in our DFT code (244 atoms): 93 s on 16 vCPUs (AMD EPYC).", "HSE06 relaxation in our DFT code (488 atoms): 35 s on one H200."]}